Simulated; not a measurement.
{"formula": "KLiBr2", "space_group": "Cmcm", "property": "band gap", "method": {"name": "HSE06, without phonons or spin–orbit coupling, but for the values that name the coupling", "program": "our DFT code"}, "structure": {"cell": {"a": 4.252, "b": 14.448, "c": 7.454}, "sites": [["K", "4c", 0, 0.3798, 0.25], ["Li", "4c", 0, 0.1151, 0.25], ["Br", "4a", 0, 0, 0], ["Br", "4c", 0, 0.7074, 0.25]], "relaxed_in": "r²SCAN+rVV10", "starting_structure": "a calculated one, made by putting other elements into a structure from the Materials Project or the Crystallography Open Database and relaxing it with the learned potential PET-OMat"}, "values": {"band_gap_eV": 5.64, "gap_type": "direct", "valence_top_at": "Γ", "conduction_bottom_at": "Γ", "least_direct_gap_eV": 5.64, "band_gap_with_spin_orbit_eV": 5.55}, "ground_state": {"method": "r²SCAN+rVV10", "program": "our DFT code", "energy_above_hull_meV_per_atom": 9, "band_gap_eV": 5.07, "magnetic_order": "none"}, "notes_on_the_results": {"notes": ["The gap with spin–orbit coupling is HSE06's, less the 0.09 eV that the coupling takes from the gap in r²SCAN on this structure.", "The remaining notes are on the crystal's structure and ground state.", "An estimate puts this formula's other structure higher. It rests on a stored DFT result in VASP's r²SCAN+rVV10, shifted by a fit to the scale of our DFT code's r²SCAN+rVV10. Only the shift depends on a structure that a learned potential relaxed."], "on_the_method": {"known_error": "In our tests on ten ionic halides to which it gave 4 to 6 eV, HSE06 was 1.1 to 2.6 eV narrower than the measured band gap."}}, "run_times": {"this_property": ["Our DFT code, HSE06 single point with band energies (8 atoms, 36 k-points, bands at 3 k-points): 11 s on 16 vCPUs (AMD EPYC).", "Our DFT code, r²SCAN single point, 2 runs (8 atoms): 8 s (48 k-points) and 12 s (162 k-points) on 4 vCPUs (Intel Xeon).", "Our DFT code, r²SCAN single point with band energies, 2 runs (8 atoms, 48 k-points): 6 s (bands at 4 k-points) and 19 s (bands at 71 k-points) on 4 vCPUs (Intel Xeon).", "Our DFT code, r²SCAN+SOC single point with band energies (8 atoms, 48 k-points, with a search for the band edges over many further k-points): 14 s on 16 vCPUs (Intel Xeon).", "Together these used 9.7 vCPU-minutes.", "Of these, the runs added for a study of the band edges with spin–orbit coupling (methods run: r²SCAN, r²SCAN+SOC) used 6.7 vCPU-minutes.", "A calculation may also rest on runs that weren't added for it."]}}